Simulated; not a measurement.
{"formula": "Pt2TeSe", "space_group": "R3m", "property": "band gap", "method": {"name": "HSE06, without phonons or spin–orbit coupling, but for the values that name the coupling", "program": "dft", "known_error": "In our tests HSE06 closed several narrow gaps, of up to 0.3 eV, and an optical one of 0.75 eV. A zero can also be false where the real crystal has a lower symmetry."}, "notes": ["The calculation keeps the crystal's symmetry, so it could miss a gap that needs orbitals or charges to order, or atoms to pair."], "values": {"band_gap_eV": 0.0, "band_gap_with_spin_orbit_eV": 0.0}, "structure": {"cell": {"a": 3.848, "c": 19.864}, "sites": [["Pt", "3a", 0, 0, 0], ["Pt", "3a", 0, 0, 0.2559], ["Te", "3a", 0, 0, 0.5229], ["Se", "3a", 0, 0, 0.7204]], "relaxed_in": "r²SCAN+rVV10", "starting_structure": "a calculated one from the Alexandria database"}, "ground_state": {"method": "r²SCAN+rVV10", "program": "dft", "energy_above_hull_meV_per_atom": 53, "band_gap_eV": 0.0, "band_gap_with_spin_orbit_eV": 0.0, "magnetic_order": "none"}, "notes_on_the_results": {"notes": ["When HSE06 is made self-consistent with spin–orbit coupling, there is still no gap."]}, "run_times": {"this_property": ["HSE06 single point with band energies (4 atoms, 196 k-points, bands at 7 k-points): 26 s on 16 vCPUs (AMD EPYC).", "HSE06 single point (4 atoms, 196 k-points): 11 s on 16 vCPUs (AMD EPYC).", "r²SCAN+SOC single point with band energies (4 atoms, 432 k-points, with a search for the band edges over many further k-points): 13 s on 16 vCPUs (AMD EPYC).", "HSE06+SOC single point with band energies (4 atoms, 196 k-points, bands at 4 k-points): 3.2 min on 16 vCPUs (AMD EPYC).", "r²SCAN single point, 2 runs (4 atoms): 6 s (108 k-points) and 35 s (2,916 k-points) on 4 vCPUs (AMD EPYC).", "r²SCAN single point with band energies (4 atoms, 500 k-points, bands at 300 k-points): 20 s on 4 vCPUs (AMD EPYC).", "Together these used 69 vCPU-minutes."]}}